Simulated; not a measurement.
{"material": "LiAl", "space_group": "Fd-3m (227)", "method": "Plane-wave PAW DFT in our DFT code, on a perfect, fully ordered crystal, which may really be disordered, or stable only at another pressure or temperature. The main method, r²SCAN, relaxed it at 0 K within its space group, and searched its primitive cell for a lower electronic or magnetic state. Its Fermi surface is in r²SCAN, PBEsol, LAK (the meta-GGA of Lebeda, Aschebrock and Kümmel) and HSE06, all from that structure and any moments, with no further search. Spin–orbit coupling is left out unless it's named. The interpolated bands were cut into sheets at a row of energies, for a thermal mean at 295 K, and Chambers's formula was summed over the electrons' semiclassical orbits on them, without magnetic breakdown. Except in any section on phonons, the scattering isn't calculated. Every state is assumed to have either the same mean free path λ or the same relaxation time, whose size then cancels from the weak-field Hall coefficient.", "definitions": "The Hall tensor R is that of E = (R B) × J, and is negative for electrons. Its mean is a third of its trace. The Hall density is 1/|eR|, from that mean, and counts the carriers only for a single round pocket. ρλ is the resistivity times an equal path, and its mean is that of the mean conductivity. The Hall mobility is the size of the mean R over the mean resistivity, so in an anisotropic metal it mixes directions. It's left out where the anisotropy is extreme, or puts it above the mobility for every choice of axes. The ballistic conductance is per area of the named plane. x lies along a, y in the plane of a and b, and z at right angles to both.", "tests": "Our tests, as shares of a Hall tensor's largest component (or of 0.5e-10 m³/C, if that is more), for assumed scattering: in the main method, finer meshes and sheets moved about 4,000 metals' tensors at 0 K by a median 0.3%, about one in 100 by over 10%, and the worst by 56%. Our own sum over the triangles stands in for the orbits where the usual sheets failed, where ρλ differs over tenfold between directions, or where the tensors at 0 and 295 K lie very far apart. In PBEsol, VASP with BoltzTraP2 repeated 131 cells of up to 8 atoms within a median 2.5% for equal paths and 5% for equal times, though a tenth were over about 20% off, and the worst 73%. The finer settings moved the mean transverse magnetoresistance at 100 T nm by a median 0.3% of itself and up to 20%, where it's over 0.001%. HSE06's k-mesh is twice as coarse as the others', and neither it nor the phonons' meshes were tested.", "lab_check": "Our Hall coefficients missed their lab check, which was fixed beforehand for equal paths. In 15 nonmagnetic compounds at room temperature, two of them silicides and none an aluminide, the main method's differed from the measured ones by a median 59%, with one sign wrong, and 5 of 14 elements' signs were wrong too. For equal times the compounds' differed by 57%, with no sign wrong. With the phonons' own scattering they differed by 39%, with no sign wrong, in the 14 that gave a value. Most of the measurements are of films or were read off figures, and three doubtful ones were left out. Other studies of three of our worst misses, which we looked for only afterwards, differ from those used by up to tenfold and lie nearer to ours, so these figures may overstate our errors up to twofold.", "series": ["The Al–Li system: Hall coefficients", "Crystals in Fd-3m with 2 Li and 2 X in the primitive cell: Hall coefficients"], "doubts": ["Some of these results are doubtful; see the notes after them."], "with_the_phonons'_scattering": {"method": "The linearised Boltzmann equation was solved at 295 K, at each functional's own 0 K lattice and without spin–orbit coupling, with harmonic phonons and their couplings from density-functional perturbation theory. It leaves out thermal expansion, anharmonicity, defects and all other scattering. The mean free path is ρλ over the resistivity, averaged over three axes.", "by_method": {"r²SCAN": {"Hall_coefficient_1e-10_m3_C": 32.1, "resistivity_uohm_cm": 38.6, "mean_free_path_nm": 10.9, "Hall_mobility_cm2_V_s": 83.0, "cell_lengths_A": [6.344, 6.344, 6.344]}, "PBEsol": {"Hall_coefficient_1e-10_m3_C": 16.7, "resistivity_uohm_cm": 33.8, "mean_free_path_nm": 9.08, "Hall_mobility_cm2_V_s": 49.0, "cell_lengths_A": [6.319, 6.319, 6.319]}, "RPBE": {"Hall_coefficient_1e-10_m3_C": 16.8, "resistivity_uohm_cm": 35.4, "mean_free_path_nm": 9.04, "Hall_mobility_cm2_V_s": 47.0, "cell_lengths_A": [6.414, 6.414, 6.414]}}, "the_resistivity's_lab_check": "This method missed its lab check. At room temperature the main method differed from the measured phonon-limited resistivities of 10 compounds by a factor of 1.6 on average (7 too low). Studies of one compound can differ by 70%. It differed from 16 less certain values, most of which include defects' resistance, by a factor of 1.9 on average (15 too low)."}, "Hall_coefficient_at_295_K_for_assumed_scattering_1e-10_m3_C": {"r²SCAN": {"equal_mean_free_paths": -1.5, "equal_relaxation_times": 34.9}, "PBEsol": {"equal_mean_free_paths": -2.18, "equal_relaxation_times": 19.2}, "LAK": {"equal_mean_free_paths": 1.23, "equal_relaxation_times": 52.4}, "HSE06": {"equal_mean_free_paths": 1.2, "equal_relaxation_times": 50.8}}, "its_mean_for_equal_paths": {"sign": "The methods disagree on its sign.", "range_across_methods_1e-10_m3_C": 3.41, "as_percent_of_their_mean_size": 220.0, "equal_times_give_the_opposite_sign_in": ["r²SCAN", "PBEsol"]}, "from_that_mean": {"LAK": {"sign": "as of holes", "Hall_density_1e22_per_cm3": 5.06, "Hall_density_per_atom": 0.807, "Hall_mobility_for_each_nm_of_path_cm2_V_s": 0.23}, "HSE06": {"sign": "as of holes", "Hall_density_1e22_per_cm3": 5.19, "Hall_density_per_atom": 0.828, "Hall_mobility_for_each_nm_of_path_cm2_V_s": 0.233}}, "by_band_in_r²SCAN_for_equal_paths": {"about": "The bands near the Fermi level, upwards in energy, but for those with next to no part. Two that a screw axis sticks together on a face of the zone count as one.", "bands": [{"percent_of_the_conductivity": 1.3, "part_of_the_mean_Hall_coefficient_1e-10_m3_C": 1.4}, {"percent_of_the_conductivity": 2.8, "part_of_the_mean_Hall_coefficient_1e-10_m3_C": 2.77}, {"percent_of_the_conductivity": 42.9, "part_of_the_mean_Hall_coefficient_1e-10_m3_C": 15.1}, {"percent_of_the_conductivity": 45.5, "part_of_the_mean_Hall_coefficient_1e-10_m3_C": -15.1}, {"percent_of_the_conductivity": 7.4, "part_of_the_mean_Hall_coefficient_1e-10_m3_C": -5.7}]}, "magnetoresistance": {"about": "The rise of the resistivity in a field, in % and to no finer than 0.001, for equal paths. It depends only on the field times the path. A mean is over fields and currents along x, y and z. These values have no lab check.", "transverse_mean": {"r²SCAN": {"100 T nm": 4.2, "1000 T nm": 140.0}, "PBEsol": {"100 T nm": 3.6, "1000 T nm": 110.0}, "LAK": {"100 T nm": 5.0, "1000 T nm": 160.0}, "HSE06": {"100 T nm": 5.0, "1000 T nm": 160.0}}, "longitudinal_mean": {"r²SCAN": {"100 T nm": 2.0, "1000 T nm": 42.0}, "PBEsol": {"100 T nm": 1.7, "1000 T nm": 37.0}, "LAK": {"100 T nm": 2.3, "1000 T nm": 46.0}, "HSE06": {"100 T nm": 2.4, "1000 T nm": 48.0}}}, "Fermi_surface": {"r²SCAN": {"rho_lambda_1e-16_ohm_m2": 42.2, "mean_speed_1e5_m_s": 5.67, "ballistic_conductance_1e15_S_m2": {"(001)": 0.177, "(110)": 0.178, "(111)": 0.175}}, "PBEsol": {"rho_lambda_1e-16_ohm_m2": 30.8, "mean_speed_1e5_m_s": 5.96, "ballistic_conductance_1e15_S_m2": {"(001)": 0.245, "(110)": 0.244, "(111)": 0.238}}, "LAK": {"rho_lambda_1e-16_ohm_m2": 53.6, "mean_speed_1e5_m_s": 5.18, "ballistic_conductance_1e15_S_m2": {"(001)": 0.139, "(110)": 0.14, "(111)": 0.138}}, "HSE06": {"rho_lambda_1e-16_ohm_m2": 51.7, "mean_speed_1e5_m_s": 5.54, "ballistic_conductance_1e15_S_m2": {"(001)": 0.145, "(110)": 0.145, "(111)": 0.142}}}, "at_0_K": {"Hall_coefficient_1e-10_m3_C": {"r²SCAN": {"equal_mean_free_paths": -2.68, "equal_relaxation_times": 36.5}, "LAK": {"equal_mean_free_paths": -1.47, "equal_relaxation_times": 56.2}, "HSE06": {"equal_mean_free_paths": -1.23, "equal_relaxation_times": 53.9}}, "largest_change_of_a_component_with_finer_meshes_and_sheets_in_r²SCAN": {"equal_mean_free_paths": {"1e-10_m3_C": 0.016, "percent_of_the_largest_component": 0.6}, "equal_relaxation_times": {"1e-10_m3_C": 0.01, "percent_of_the_largest_component": 0.0}}}, "copper_calculated_likewise": {"Hall_coefficient_at_295_K_1e-10_m3_C": {"with_the_phonons'_scattering": {"r²SCAN": -0.399, "PBEsol": -0.389, "RPBE": -0.477}, "equal_mean_free_paths": {"r²SCAN": -0.357, "PBEsol": -0.358, "LAK": -0.35, "HSE06": -0.375}, "equal_relaxation_times": {"r²SCAN": -0.452, "PBEsol": -0.453, "LAK": -0.444, "HSE06": -0.472}}, "transverse_magnetoresistance_at_100_T_nm_percent": {"r²SCAN": 0.027, "PBEsol": 0.027, "LAK": 0.027, "HSE06": 0.028}}, "structure_in_r²SCAN": {"conventional_cell": {"lengths_A": [6.3437, 6.3437, 6.3437], "angles_deg": [90.0, 90.0, 90.0]}, "primitive_vectors_A": [[0.0, 3.1718, 3.1718], [3.1718, 0.0, 3.1718], [3.1718, 3.1718, 0.0]], "fractional_sites": [["Li", 0.75, 0.75, 0.75], ["Li", 0.5, 0.5, 0.5], ["Al", 0.25, 0.25, 0.25], ["Al", 0.0, 0.0, 0.0]]}, "notes_on_the_results": {"doubts": ["The mean Hall coefficient's sign depends on the scattering: r²SCAN's for equal paths is the opposite of that for equal times and the phonons' own scattering in r²SCAN, PBEsol and RPBE, and so may be wrong.", "In r²SCAN its bands' parts of the mean Hall coefficient for equal paths nearly cancel, so unequal scattering could change even its sign."]}, "run_times": ["r²SCAN relaxation of the crystal, with a search for lower electronic states, in our DFT code (4 atoms): 18 s on 16 vCPUs (AMD EPYC).", "r²SCAN Fermi sheets at 295 K, with their orbits in a magnetic field, in our DFT code (4 atoms): 332 s on 16 vCPUs (Intel Xeon).", "r²SCAN Fermi sheets at 0 K, with their orbits in a magnetic field, in our DFT code, 2 runs (4 atoms): 15 to 69 s each on 16 vCPUs (Intel Xeon).", "PBEsol Fermi sheets at 295 K, with their orbits in a magnetic field, in our DFT code (4 atoms): 96 s on 16 vCPUs (AMD EPYC).", "LAK Fermi sheets at 295 K, with their orbits in a magnetic field, in our DFT code (4 atoms): 143 s on 16 vCPUs (Intel Xeon).", "LAK Fermi sheets at 0 K, with their orbits in a magnetic field, in our DFT code (4 atoms): 34 s on 16 vCPUs (Intel Xeon).", "HSE06 Fermi sheets at 295 K, with their orbits in a magnetic field, in our DFT code (4 atoms): 268 s on 16 vCPUs (Intel Xeon).", "HSE06 Fermi sheets at 0 K, with their orbits in a magnetic field, in our DFT code (4 atoms): 46 s on 16 vCPUs (Intel Xeon).", "r²SCAN phonons and their Hall coefficient, in our DFT code (4 atoms): 316 s on 32 vCPUs (Intel Xeon).", "PBEsol relaxation of the crystal, with a search for lower electronic states, in our DFT code (4 atoms): 13 s on 32 vCPUs (AMD EPYC).", "PBEsol phonons and their Hall coefficient, in our DFT code (4 atoms): 309 s on 32 vCPUs (Intel Xeon).", "RPBE relaxation of the crystal, with a search for lower electronic states, in our DFT code (4 atoms): 16 s on 32 vCPUs (AMD EPYC).", "RPBE phonons and their Hall coefficient, in our DFT code (4 atoms): 556 s on 32 vCPUs (Intel Xeon)."]}